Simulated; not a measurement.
{"title": "Infrared bands before and after a step. SiCl₂(g) + Cl* → SiCl₃*, at a surface Si atom on Cl-covered Si(110)", "sort": "insertion in a surface bond", "process": "epitaxy on Si from the vapour, or its doping, pretreatment or contamination", "equation": "SiCl₂(g) + Cl* → SiCl₃*", "surface": "Cl-covered Si(110): unreconstructed. Each dangling bond bears Cl. That layer is crowded, so taking an atom from it also relieves strain. The site is a surface Si atom. In the equation, * marks a group on the surface.", "molecules": ["dichlorosilylene"], "series": [{"series": "insertion in a surface bond, as the face changes (reaction: SiCl₂(g) + Cl* → SiCl₃*; crystal: Si; cover of the other sites: Cl)", "what_changes": "the face", "here": "(110), at a surface Si atom"}, {"series": "insertion in a surface bond, as the reaction changes (crystal: Si; face: (110); cover of the other sites: Cl; at a surface Si atom)", "what_changes": "the reaction", "here": "SiCl₂(g) + Cl* → SiCl₃*"}, {"series": "insertion in a surface bond, as the crystal changes (reaction: SiCl₂(g) + Cl* → SiCl₃*; face: (110); cover of the other sites: Cl)", "what_changes": "the crystal", "here": "Si, at a surface Si atom"}], "method": {"structures": "The slab has 5 atomic layers, and was built at the bulk's r²SCAN+rVV10 lattice constants. Its lowest layer is held, as is the underside's ending of H. The top's reconstruction and cover were chosen, and weren't tested against others. A learned potential (or in a few steps a rule) proposed the step's product, and r²SCAN+rVV10 in our DFT code relaxed it and the surface before the step. Lower forms may exist. The periodic cell is 11.53 by 10.87 Å at 90°, with about 10 Å of vacuum along z. For this record each method relaxed all but the 24 held atoms again, in that same cell, by our quasi-Newton optimiser on VASP's forces, to 0.015 eV/Å unless a doubt says otherwise.", "dft": "Plane-wave PAW DFT in VASP 6.6.1, with a cutoff of 520 eV, a 2×2 mesh of k-points shifted from Γ by 0.5 and 0.5 of a step, Gaussian smearing of 0.02 eV, a dipole correction, and no spin unless a note says so. A value is r²SCAN+rVV10's unless it names another method.", "vibrations": "Each method's force constants are from central differences of its forces, at ±0.03 Å, or ±0.015 Å for an H on C, N, O, F or another H. Only the atoms whose positions are listed move: the added and the reacting groups, some other groups whose bond to H the step stretches, shortens or turns, and some of the atoms that hold them. The others are held in place, and atoms that a translation of the slab relates share their constants.", "bands": "A band gathers nearby modes with one assignment, and gives their summed intensity and their mean wavenumber, weighted by the intensities of r²SCAN+rVV10's modes. Another method's modes, and those with every moving H replaced by D, are matched by overlap, and left out where that is poor. Modes under 300 cm⁻¹ aren't given, nor the slab's own, nor most that are dark because like groups move out of phase. A band's coupling is the kinetic energy that the held neighbours would have as free masses, as a share of its own. It's stated from 4%, where the band is less sure, and the band is left out from 8%, or from 30% for a ligand's own motion. Some that are given still lie among the slab's own phonons, and would mix with them.", "assignments": "Our code makes the assignments, by each bond's share of the potential energy and the bends' kinetic energies. Shares are rough for bends, and for bonds in a ring or a bridge, so a name with a share under half is unsure too. “On” lists a group's bonded neighbours, and a dash says nothing of a bond's order. Symmetric and antisymmetric compare a bridge's bonds to like atoms, and otherwise the like bonds of the atom that is named first. A force constant is the Cartesian one between the bond's two atoms, along the bond, and not a valence one.", "intensities": "An intensity is the usual double-harmonic one, per mole of cells, for only the named directions of the field. The normal one is from the slope of the whole cell's dipole, so it includes the slab's screening, and is that for a field in the vacuum. That slope is found from the forces in fields of ±0.1 V/Å. The in-plane one sums both directions, from PBEsol's Born charges by perturbation theory, with no dipole correction. These are rough on so few k-points, and what their sum misses zero by is taken off the slab's own heavy atoms. "}, "known_errors": ["Against 31 measured bands of groups on semiconductors, r²SCAN+rVV10's wavenumbers (with anharmonicity for stretches of H, and otherwise harmonic) are a median 0.6% off, or 12 cm⁻¹, with 12 too high. 30 are within 6%, and the worst is 7% off. Of 23 differences of 20 cm⁻¹ or more between like bands, 23 have the right sign, and their median error is 30%. That passed our marks, which were a median of 2.5%, nine in ten within 6%, four signs in five, and differences to 50%.", "Intensities weren't checked on surfaces. In 21 measured bands of 8 small gases, r²SCAN+rVV10's are a median 18% off, and lie between 0.7 and 1.6 times the measured ones, which are themselves unsure by 10 to 20%.", "On 10 structures, letting one more shell of atoms move moved the bands above 1200 cm⁻¹ by a median of under 0.1% (at most 0.9%), and moved or split the lower ones by a median 0.7% (at most 7.4%). The former's intensities of over 10 km/mol changed by a median of under 1% (at most 87%).", "On 10 structures, a cutoff of 800 eV with finer grids (or on a metal a finer k-mesh and semicore shells) moved the bands above 1200 cm⁻¹ by a median 0.4% (at most 0.9%), and moved or split the lower ones by a median 0.2% (at most 2.1%). The former's intensities of over 10 km/mol changed by a median 3% (at most 25%).", "Wavenumbers are unscaled, and are for this one structure at rest, with its periodic images moving in phase. Overtones, Fermi resonances, line widths, temperature, other conformers and sites, and coupling to groups that are held are all left out."], "before_the_step": {"moving_atoms": "SiCl", "modes_given": "1 of 6", "bands": [{"assignment": "Si–Cl stretch of Cl on Si", "at": "Cl83", "modes": 1, "harmonic_per_cm": {"r²SCAN+rVV10": 555, "rev-vdW-DF2": 535, "PBEsol": 545}, "normal_intensity_km_per_mol": {"r²SCAN+rVV10": 6.9, "rev-vdW-DF2": 6.0, "PBEsol": 6.0}, "bond_Å": {"r²SCAN+rVV10": 2.047, "rev-vdW-DF2": 2.062, "PBEsol": 2.053}, "force_constant_eV_per_Å2": 15.4}], "agreement": "rev-vdW-DF2's wavenumbers lie a mean 3.6% below r²SCAN+rVV10's. PBEsol's wavenumbers lie a mean 1.8% below r²SCAN+rVV10's.", "positions_Å": "Si5 5.77 2.68 13.56; Cl83 5.76 3.44 15.46"}, "after_the_step": {"moving_atoms": "Si₂Cl₃", "modes_given": "3 of 15", "bands": [{"assignment": "antisymmetric Si–Cl stretch of Cl on Si", "at": "Cl83 Cl86 Cl87", "modes": 2, "harmonic_per_cm": {"r²SCAN+rVV10": 572, "rev-vdW-DF2": 549, "PBEsol": 563}, "range_per_cm": [570, 574], "normal_intensity_km_per_mol": {"r²SCAN+rVV10": 0.0, "rev-vdW-DF2": 0.0, "PBEsol": 0.1}, "in_plane_intensity_km_per_mol": {"PBEsol": 380}, "bond_Å": {"r²SCAN+rVV10": 2.036, "rev-vdW-DF2": 2.054, "PBEsol": 2.043}, "force_constant_eV_per_Å2": 15.1}, {"assignment": "symmetric Si–Cl stretch of Cl on Si", "at": "Cl83 Cl86 Cl87", "modes": 1, "harmonic_per_cm": {"r²SCAN+rVV10": 502, "rev-vdW-DF2": 481, "PBEsol": 494}, "normal_intensity_km_per_mol": {"r²SCAN+rVV10": 41, "rev-vdW-DF2": 37, "PBEsol": 36}, "bond_Å": {"r²SCAN+rVV10": 2.036, "rev-vdW-DF2": 2.053, "PBEsol": 2.043}, "force_constant_eV_per_Å2": 15.1}], "agreement": "rev-vdW-DF2's wavenumbers lie a mean 4.1% below r²SCAN+rVV10's, and it agrees on the order of 1 of 1 pair of bands 20 to 200 cm⁻¹ apart. PBEsol's wavenumbers lie a mean 1.6% below r²SCAN+rVV10's, and it agrees on the order of 1 of 1 pair of bands 20 to 200 cm⁻¹ apart.", "positions_Å": "Si5 5.77 2.79 14.00; Cl83 5.75 5.00 17.40; Si85 5.76 3.15 16.53; Cl86 7.37 2.22 17.38; Cl87 4.17 2.20 17.37"}, "run_times": ["r²SCAN+rVV10 relaxation in VASP, after a rough warm-up in PBEsol, 2 runs (84 to 87 atoms): 376 to 594 s each on 32 vCPUs (AMD EPYC).", "r²SCAN+rVV10 force constants and dipole derivatives by finite differences in VASP, after a rough warm-up in PBEsol, 3 runs (84 to 87 atoms): 1,188 to 4,943 s each on 32 vCPUs (AMD EPYC).", "r²SCAN+rVV10 forces in two fields along the normal in VASP, after a rough warm-up in PBEsol, 2 runs (84 to 87 atoms): 476 to 508 s each on 32 vCPUs (AMD EPYC).", "rev-vdW-DF2 relaxation in VASP, after a rough warm-up in PBEsol, 2 runs (84 to 87 atoms): 817 to 827 s each on 16 vCPUs (AMD EPYC, Intel Xeon).", "rev-vdW-DF2 force constants and dipole derivatives by finite differences in VASP, after a rough warm-up in PBEsol, 2 runs (84 to 87 atoms): 1,636 to 5,625 s each on 16 vCPUs (AMD EPYC).", "rev-vdW-DF2 forces in two fields along the normal in VASP, after a rough warm-up in PBEsol, 2 runs (84 to 87 atoms): 462 to 540 s each on 16 vCPUs (AMD EPYC).", "PBEsol relaxation in VASP, after a rough warm-up in PBEsol, 2 runs (84 to 87 atoms): 351 to 450 s each on 16 vCPUs (AMD EPYC, Intel Xeon).", "PBEsol force constants and dipole derivatives by finite differences in VASP, after a rough warm-up in PBEsol, 2 runs (84 to 87 atoms): 795 to 2,997 s each on 16 vCPUs (AMD EPYC, Intel Xeon).", "PBEsol Born charges by perturbation theory in VASP, after a rough warm-up in PBEsol, 2 runs (84 to 87 atoms): 1,734 to 1,962 s each on 16 vCPUs (AMD EPYC).", "PBEsol forces in two fields along the normal in VASP, after a rough warm-up in PBEsol, 2 runs (84 to 87 atoms): 559 to 569 s each on 16 vCPUs (AMD EPYC)."]}